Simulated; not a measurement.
{"formula": "LaMn4O(BO3)3", "space_group": "Cm", "property": "Bader charges", "method": {"name": "r²SCAN+U (U = 1.7 eV on Mn), with Bader's analysis of the density", "program": "our DFT code", "known_error": "In our tests on over 100 crystals, our DFT code's and VASP's mean charges of an element differed by 0.01 e in the median, and by about 0.3 e at most, in perchlorates, where our DFT code's match a calculation with all the electrons."}, "notes": ["Sites are numbered by element in the order of the structure's list, and are given only where an element's atoms differ by 0.05 e or more.", "A Bader charge is not an oxidation state: in a salt it's usually smaller, and in an alloy it also counts how the atoms share the space.", "Our own script averages the atoms' charges, and gives any maximum of the density on a bond between two like atoms of a non-metal or metalloid to those atoms.", "The remaining notes are on the crystal's structure and ground state.", "In our tests on oxides of divalent Mn or Ni, the gap in r²SCAN with a U was mostly too narrow, by up to 1.8 eV.", "r²SCAN+U can choose the wrong magnetic order, or give one to a crystal that really has none."], "structure": {"cell": {"a": 7.816, "b": 15.512, "c": 3.447, "beta": 100.25}, "sites": [["La", "2a", -0.0022, 0, -0.0017], ["Mn", "4b", 0.1557, 0.3845, 0.3476], ["Mn", "4b", 0.2968, 0.1783, 0.6775], ["B", "2a", 0.3994, 0, 0.7248], ["B", "4b", 0.4762, 0.3011, 0.1058], ["O", "2a", 0.2223, 0, 0.6032], ["O", "2a", 0.799, 0, 0.4152], ["O", "4b", 0.129, 0.1532, 0.1115], ["O", "4b", 0.3212, 0.3353, 0.9133], ["O", "4b", 0.478, 0.2235, 0.2974], ["O", "4b", 0.4852, 0.0776, 0.7835]], "relaxed_in": "r²SCAN+U (U = 1.7 eV on Mn)", "starting_structure": "a calculated one from the Open Quantum Materials Database"}, "values": {"mean_charges_e": {"La": 2.16, "Mn": 1.56, "B": 2.4, "O": -1.56}, "charges_of_unlike_sites_e": {"O1": -1.56, "O2": -1.39, "O3": -1.57, "O4": -1.6, "O5": -1.59, "O6": -1.58}, "mean_basin_volumes_Å3": {"La": 17.8, "Mn": 10.5, "B": 1.6, "O": 14.1}}, "ground_state": {"method": "r²SCAN+U", "program": "our DFT code", "energy_above_hull_meV_per_atom": 40, "magnetic_order": "antiferromagnetic"}, "run_times": {"this_property": ["Our DFT code, r²SCAN+U single point with Bader charges (18 atoms, 192 k-points, spin-polarised): 80 s on 16 vCPUs (AMD EPYC)."]}}